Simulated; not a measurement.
{"formula": "Ag", "space_group": "Fm-3m", "property": "sound speeds, the Debye temperature, and rough estimates of the thermal conductivity", "method": {"name": "Christoffel's equation for sound, starting from the crystal as relaxed in r²SCAN+D4", "program": "dft", "run_in": "r²SCAN+D4", "by_quantity": ["Debye temperature, longitudinal speed of sound, transverse speed of sound: r²SCAN+D4, from the elastic constants"], "in_general": "The elastic constants, from strained cells in the ground state's own method, give the speeds and the Debye temperature. Cahill's model gives the conductivity of a glass, and Slack's formula a rough one for the crystal, with no scattering calculated and the anharmonicity guessed from Poisson's ratio. In our test on 51 measured crystals, with r²SCAN's elastic constants, Slack's was typically off by a factor of 2.6, either way. The ground state's own program gives the stresses. Our own scripts fit the elastic constants to them, and apply the published formulas."}, "values": {"longitudinal_sound_speed_of_a_polycrystal_in_km/s": 3.8, "shear_sound_speed_of_a_polycrystal_in_km/s": 1.73, "Debye_mean_of_the_sound_speeds_in_km/s": 1.92, "highest_sound_speed_in_any_direction_in_km/s": 4.07, "lowest_sound_speed_in_any_direction_in_km/s": 1.25, "acoustic_impedance_of_a_polycrystal_in_MRayl": 40.0, "Debye_temperature_from_the_elastic_constants_in_K": 222, "least_lattice_thermal_conductivity_at_300_K_by_Cahill's_model_in_W/(m_K)": 0.58, "lattice_thermal_conductivity_at_300_K_by_Slack's_formula_in_W/(m_K)": null}, "structure": {"cell": {"a": 4.084}, "sites": [["Ag", "4a", 0, 0, 0]], "relaxed_in": "r²SCAN+D4", "starting_structure": "a measured one from the Crystallography Open Database"}, "notes_on_the_results": {"notes": ["Sound, from the elastic constants by the DFT code's r²SCAN+D4: in a polycrystal 3.80 km/s lengthwise and 1.73 in shear, from a bulk modulus of 110 GPa, a shear modulus of 31.5 GPa and a density of 10.52 g/cm³. Its acoustic impedance is 40.0 MRayl.", "The three waves' speeds in km/s are 3.54, 2.15 and 2.15 along a. Over all directions they range from 1.25 to 4.07.", "Debye temperature: 222 K, from a mean speed of 1.92 km/s, which is over the single crystal's directions and weights the slowest waves most.", "Cahill's model gives 0.58 W/(m K) at 300 K for the conductivity that its lattice would have as a glass, which is roughly the least that it could have.", "In r²SCAN+D4 it is a metal, whose electrons carry and scatter heat, so Slack's estimate is left out.", "A scan of these strained cells with the program dftd4 found no sharp step in D4."]}, "run_times": {"this_calculation": ["r²SCAN+D4 relaxation in a fixed cell for the elastic constants, 2 runs (1 atom, 28×28×28 k-mesh, 1 step): 14 to 19 s each on 16 vCPUs.", "r²SCAN+D4 relaxation in a fixed cell for the elastic constants (1 atom, 28×28×28 k-mesh, 1 step): 4 s on 4 vCPUs (AMD EPYC).", "dftd4, D4 dispersion coefficients under strain (1 atom): 1 s on 4 vCPUs (AMD EPYC).", "Together these used 9.1 vCPU-minutes."]}}